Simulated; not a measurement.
{"formula": "BaIrGe3", "space_group": "I4mm", "property": "electron–phonon coupling and superconductivity", "method": {"name": "Harmonic phonons and their coupling to the electrons by linear response in PBEsol, with spin–orbit coupling, and then the isotropic Eliashberg equations, with an assumed μ* of 0.13, the conventional value (arXiv:cond-mat/9604124), which we take at the phonons' root mean square energy", "program": "dft", "known_error": "In our tests on 11 heavy superconductors it gave 0.4 to 3.4 times the measured transition temperatures, and typically 0.8 times."}, "notes": ["The mesh of phonons stands for a supercell 13 Å wide. The electrons' smearing of 0.4 eV, with which the phonons were calculated, can hide a weak charge-density wave. For the sums over the Fermi surface, the phonons and their coupling were interpolated onto a much denser mesh.", "A transition temperature of zero means that none was found down to 0.1 K.", "It's in PBEsol since we don't run r²SCAN's linear response with spin–orbit coupling."], "caution": "Some of these results are doubtful; see the notes after them.", "structure": {"cell": {"a": 4.565, "c": 10.23}, "sites": [["Ba", "2a", 0, 0, 0], ["Ir", "2a", 0, 0, 0.3482], ["Ge", "2a", 0, 0, 0.5883], ["Ge", "4b", 0, 0.5, 0.2473]], "relaxed_in": "r²SCAN", "starting_structure": "a calculated one from the Materials Project"}, "values": {"electron_phonon_coupling_lambda": 0.36, "lambda_by_the_element_that_moves": {"Ba": 0.08, "Ir": 0.07, "Ge": 0.2}, "three_lowest_branches_share_of_lambda_percent": 28, "most_strongly_coupled_share_of_the_zone_that_gives_half_of_lambda_percent": 46, "superconducting_temperature_K": 0.0, "superconducting_temperature_at_other_mu_star_K": {"0.10": 0.29, "0.16": 0}, "superconducting_temperature_anisotropic_K": 0.0, "sommerfeld_coefficient_with_phonon_enhancement_mJ_per_K2_per_mol_of_formula_units": 5.5, "states_of_both_spins_at_fermi_level_per_eV_per_atom": 0.34, "plasma_energy_eV": 3.8, "root_mean_square_fermi_speed_1e6_m_per_s": 0.57, "coupling_weighted_logarithmic_mean_phonon_energy_meV": 14, "coupling_weighted_root_mean_square_phonon_energy_meV": 16, "lambda_times_mean_square_phonon_energy_meV2": 94, "phonon_energy_below_which_half_of_lambda_lies_meV": 14, "highest_phonon_energy_meV": 30}, "ground_state": {"method": "r²SCAN", "program": "dft", "energy_above_hull_meV_per_atom": 0, "magnetic_order": "none"}, "notes_on_the_results": {"notes": ["The values aren't for the structure given, but for the one to which it relaxes again in PBEsol without spin–orbit coupling, where its volume is 2.6% smaller.", "With an eighth of the points on the mesh for the Fermi surface, λ comes out within 1%. The full mesh's density of states is within 3% of the converged one. The phonons' own mesh wasn't refined. At q = (0.5, 0, 0.5) in the reciprocal axes of the cell that is given, where a distortion would double the primitive cell, the phonons are merely interpolated, so an instability there could be missed."]}, "run_times": {"this_property": ["PBEsol single point, 2 runs (5 atoms): 5 s (75 k-points) and 18 s (864 k-points) on 4 vCPUs (Intel Xeon).", "PBEsol relaxation (5 atoms, 400 k-points, 6 steps): 19 s on 4 vCPUs (Intel Xeon).", "PBEsol+SOC DFPT electron–phonon coupling with its ground state, Boltzmann resistivity and Eliashberg equations (5 atoms, 432 k-points, 16-point q-mesh, 8,192-point fine k- and q-mesh): 88 min on 60 vCPUs (Intel Xeon).", "Together these used 88 vCPU-hours."]}}